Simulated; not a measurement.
{"material": "amorphous Sn₀.₉Al₀.₁O₁.₉₅ on GaN", "family": "amorphous insulators on GaN and silicon carbide", "design": {"channel": "GaN", "host": "Sn", "guest": "Al", "share": 0.1, "nitrogen": 0}, "what": "one periodic stack of amorphous Sn₀.₉Al₀.₁O₁.₉₅ and GaN(0001), with two interfaces", "formula": "Al4Ga120Sn36H18N120O87", "method": "Quenched from the melt with the learned potential PET-MAD, and partly relaxed in r²SCAN with the channel's inner planes held. The barriers use this stack's line-up, HSE06 edges for the channel, and dielectric-dependent PBE0 edges for the vibrating glass. The channel is two mirrored halves, whose backs are capped with hydrogen and face each other across a gap.", "check_against_measurements": {"summary": "Barriers for holes were compared with 18 photoemission values from three groups, mostly of simple oxides on GaN. A change of insulator within one group's values was 0.63 eV off, against 1.03 eV for predicting no change, but among the metal oxides alone it was hardly better than predicting no change. Barriers for electrons failed the same check (1.6 eV off, no better than no change), and oxynitrides, the interface's own dipole and the other properties are unchecked.", "properties": {"barrier for holes": {"bar": "missed, with an error in a change of 0.63 eV, where 0.5 was allowed and predicting no change gives 1.03", "least_change_taken_as_resolved": "0.65 eV"}}, "failed": {"barrier for electrons": "an error in a change of 1.63 eV, against a bar of 0.50 and 1.60 for predicting no change"}}, "known_limit": "Against 12 measured cases on GaN and SiC, ten of this method's conduction edges were within about 0.8 eV, as often high as low. MgO's was about 3 eV too low, and that of an oxide of Al and Ti 1.5 eV too high. So a change in the barrier for electrons between insulators was no better than predicting none.", "caveats": ["By our own rule, a cell is partly crystallised if its cations' strongest Bragg peak is over half a perfect crystal's. Glassy ones have 0.15 to 0.4 of it, and some lie between.", "The hybrid's gaps of these glasses can miss those of real films by about 2 eV either way. Silica's is 9.9 eV against a measured 8.9 (Afanas'ev and Stesmans, 2000), and MgO's barriers on GaN are 2.3 eV for holes and 0.1 for electrons, against a measured 1.2 and 2.8 (Supardan and colleagues, 2019)."], "quench_ps": 13.8, "partly_crystallised": false, "strongest_bragg_peak_of_the_cations": 0.336, "barriers_ev": {"electrons": -1.428, "holes": 1.524}, "r2scan_gap_at_one_k_point_ev": 1.316, "largest_force_left_ev_angstrom": 0.038, "structure_from_learned_potential": {"lattice_angstrom": [[9.567, 5.524, 0.0], [-9.567, 5.524, 0.0], [0.0, 0.0, 46.971]], "sites_fractional": [["Ga", 0.0005, 0.5045, 0.5972], ["Ga", 0.1684, 0.8371, 0.5965], ["Ga", 0.0021, 0.0041, 0.598], ["Ga", 0.1681, 0.3357, 0.5978], ["Ga", 0.3362, 0.6713, 0.5975], ["Ga", 0.3334, 0.1684, 0.5992], ["Ga", 0.5018, 0.5021, 0.5986], ["Ga", 0.6666, 0.8333, 0.5972], ["Ga", 0.497, 0.9981, 0.5963], ["Ga", 0.6672, 0.3349, 0.6013], ["Ga", 0.832, 0.6695, 0.5966], ["Ga", 0.8334, 0.1656, 0.5975], ["N", 0.1672, 0.6693, 0.5834], ["N", 0.333, 0.0022, 0.5832], ["N", 0.1687, 0.1713, 0.5837], ["N", 0.334, 0.5022, 0.5846], ["N", 0.5004, 0.8331, 0.5825], ["N", 0.5026, 0.3341, 0.585], ["N", 0.6666, 0.6674, 0.5831], ["N", 0.8356, 0.0017, 0.5834], ["N", 0.6668, 0.1692, 0.5853], ["N", 0.8319, 0.5, 0.5844], ["N", 0.0008, 0.8363, 0.584], ["N", 0.9995, 0.3357, 0.5845], ["Ga", 0.167, 0.6671, 0.5421], ["Ga", 0.3333, 0.0007, 0.5421], ["Ga", 0.1674, 0.1674, 0.5425], ["Ga", 0.3338, 0.5003, 0.5428], ["Ga", 0.5001, 0.8329, 0.5419], ["Ga", 0.5007, 0.3332, 0.5434], ["Ga", 0.6663, 0.6666, 0.5422], ["Ga", 0.8338, 0.0, 0.5423], ["Ga", 0.6668, 0.1679, 0.543], ["Ga", 0.8324, 0.4992, 0.5427], ["Ga", 0.0, 0.834, 0.5423], ["Ga", 0.0001, 0.3335, 0.5426], ["N", 0.0, 0.5, 0.5284], ["N", 0.1667, 0.8333, 0.5284], ["N", 0.0, 0.0, 0.5284], ["N", 0.1667, 0.3333, 0.5284], ["N", 0.3333, 0.6667, 0.5284], ["N", 0.3333, 0.1667, 0.5284], ["N", 0.5, 0.5, 0.5284], ["N", 0.6667, 0.8333, 0.5284], ["N", 0.5, 0.0, 0.5284], ["N", 0.6667, 0.3333, 0.5284], ["N", 0.8333, 0.6667, 0.5284], ["N", 0.8333, 0.1667, 0.5284], ["Ga", 0.0, 0.5, 0.4868], ["Ga", 0.1667, 0.8333, 0.4868], ["Ga", 0.0, 0.0, 0.4868], ["Ga", 0.1667, 0.3333, 0.4868], ["Ga", 0.3333, 0.6667, 0.4868], ["Ga", 0.3333, 0.1667, 0.4868], ["Ga", 0.5, 0.5, 0.4868], ["Ga", 0.6667, 0.8333, 0.4868], ["Ga", 0.5, 0.0, 0.4868], ["Ga", 0.6667, 0.3333, 0.4868], ["Ga", 0.8333, 0.6667, 0.4868], ["Ga", 0.8333, 0.1667, 0.4868], ["N", 0.1667, 0.6667, 0.4731], ["N", 0.3333, 1.0, 0.4731], ["N", 0.1667, 0.1667, 0.4731], ["N", 0.3333, 0.5, 0.4731], ["N", 0.5, 0.8333, 0.4731], ["N", 0.5, 0.3333, 0.4731], ["N", 0.6667, 0.6667, 0.4731], ["N", 0.8333, 1.0, 0.4731], ["N", 0.6667, 0.1667, 0.4731], ["N", 0.8333, 0.5, 0.4731], ["N", 0.0, 0.8333, 0.4731], ["N", 1.0, 0.3333, 0.4731], ["Ga", 0.1667, 0.6667, 0.4315], ["Ga", 0.3333, 1.0, 0.4315], ["Ga", 0.1667, 0.1667, 0.4315], ["Ga", 0.3333, 0.5, 0.4315], ["Ga", 0.5, 0.8333, 0.4315], ["Ga", 0.5, 0.3333, 0.4315], ["Ga", 0.6667, 0.6667, 0.4315], ["Ga", 0.8333, 1.0, 0.4315], ["Ga", 0.6667, 0.1667, 0.4315], ["Ga", 0.8333, 0.5, 0.4315], ["Ga", 0.0, 0.8333, 0.4315], ["Ga", 1.0, 0.3333, 0.4315], ["N", 0.0, 0.5, 0.4178], ["N", 0.1667, 0.8333, 0.4178], ["N", 0.0, 0.0, 0.4178], ["N", 0.1667, 0.3333, 0.4178], ["N", 0.3333, 0.6667, 0.4178], ["N", 0.3333, 0.1667, 0.4178], ["N", 0.5, 0.5, 0.4178], ["N", 0.6667, 0.8333, 0.4178], ["N", 0.5, 0.0, 0.4178], ["N", 0.6667, 0.3333, 0.4178], ["N", 0.8333, 0.6667, 0.4178], ["N", 0.8333, 0.1667, 0.4178], ["Ga", 0.0, 0.5, 0.3762], ["Ga", 0.1667, 0.8333, 0.3762], ["Ga", 0.0, 0.0, 0.3762], ["Ga", 0.1667, 0.3333, 0.3762], ["Ga", 0.3333, 0.6667, 0.3762], ["Ga", 0.3333, 0.1667, 0.3762], ["Ga", 0.5, 0.5, 0.3762], ["Ga", 0.6667, 0.8333, 0.3762], ["Ga", 0.5, 0.0, 0.3762], ["Ga", 0.6667, 0.3333, 0.3762], ["Ga", 0.8333, 0.6667, 0.3762], ["Ga", 0.8333, 0.1667, 0.3762], ["N", 0.1667, 0.6667, 0.3625], ["N", 0.3333, 1.0, 0.3625], ["N", 0.1667, 0.1667, 0.3625], ["N", 0.3333, 0.5, 0.3625], ["N", 0.5, 0.8333, 0.3625], ["N", 0.5, 0.3333, 0.3625], ["N", 0.6667, 0.6667, 0.3625], ["N", 0.8333, 1.0, 0.3625], ["N", 0.6667, 0.1667, 0.3625], ["N", 0.8333, 0.5, 0.3625], ["N", 0.0, 0.8333, 0.3625], ["N", 1.0, 0.3333, 0.3625], ["H", 0.3333, 1.0, 0.3408], ["H", 0.1667, 0.1667, 0.3408], ["H", 0.3333, 0.5, 0.3408], ["H", 0.5, 0.8333, 0.3408], ["H", 0.6667, 0.6667, 0.3408], ["H", 0.6667, 0.1667, 0.3408], ["H", 0.8333, 0.5, 0.3408], ["H", 0.0, 0.8333, 0.3408], ["H", 1.0, 0.3333, 0.3408], ["Ga", 0.9999, 0.4992, 0.0018], ["Ga", 0.1621, 0.8321, 0.9991], ["Ga", 0.9958, 0.9984, 0.9983], ["Ga", 0.1649, 0.333, 0.0003], ["Ga", 0.3311, 0.6671, 0.9999], ["Ga", 0.3314, 0.1664, 0.9997], ["Ga", 0.4991, 0.503, 0.9995], ["Ga", 0.6636, 0.8346, 0.0003], ["Ga", 0.4969, 0.0026, 0.9971], ["Ga", 0.662, 0.3298, 0.9995], ["Ga", 0.8318, 0.6687, 0.0002], ["Ga", 0.8293, 0.1647, 0.9996], ["N", 0.1655, 0.6661, 0.014], ["N", 0.3294, 0.9994, 0.013], ["N", 0.1636, 0.1654, 0.0128], ["N", 0.3316, 0.5005, 0.014], ["N", 0.4967, 0.8353, 0.0127], ["N", 0.4985, 0.3355, 0.0133], ["N", 0.6646, 0.6674, 0.0137], ["N", 0.8302, 0.9993, 0.0137], ["N", 0.6629, 0.1649, 0.0139], ["N", 0.831, 0.4992, 0.0129], ["N", 0.9974, 0.8343, 0.0141], ["N", 0.9988, 0.3322, 0.014], ["Ga", 0.1671, 0.6672, 0.0552], ["Ga", 0.3332, 0.9998, 0.0544], ["Ga", 0.1661, 0.1659, 0.0546], ["Ga", 0.3333, 0.5002, 0.0551], ["Ga", 0.4997, 0.8343, 0.0545], ["Ga", 0.5, 0.3338, 0.0548], ["Ga", 0.6664, 0.6667, 0.0551], ["Ga", 0.8334, 0.0, 0.0548], ["Ga", 0.6659, 0.1658, 0.0547], ["Ga", 0.8325, 0.4997, 0.0549], ["Ga", 0.0002, 0.834, 0.0549], ["Ga", 0.9998, 0.3327, 0.0553], ["N", 0.0, 0.5, 0.0689], ["N", 0.1667, 0.8333, 0.0689], ["N", 0.0, 0.0, 0.0689], ["N", 0.1667, 0.3333, 0.0689], ["N", 0.3333, 0.6667, 0.0689], ["N", 0.3333, 0.1667, 0.0689], ["N", 0.5, 0.5, 0.0689], ["N", 0.6667, 0.8333, 0.0689], ["N", 0.5, 0.0, 0.0689], ["N", 0.6667, 0.3333, 0.0689], ["N", 0.8333, 0.6667, 0.0689], ["N", 0.8333, 0.1667, 0.0689], ["Ga", 0.0, 0.5, 0.1106], ["Ga", 0.1667, 0.8333, 0.1106], ["Ga", 0.0, 0.0, 0.1106], ["Ga", 0.1667, 0.3333, 0.1106], ["Ga", 0.3333, 0.6667, 0.1106], ["Ga", 0.3333, 0.1667, 0.1106], ["Ga", 0.5, 0.5, 0.1106], ["Ga", 0.6667, 0.8333, 0.1106], ["Ga", 0.5, 0.0, 0.1106], ["Ga", 0.6667, 0.3333, 0.1106], ["Ga", 0.8333, 0.6667, 0.1106], ["Ga", 0.8333, 0.1667, 0.1106], ["N", 0.1667, 0.6667, 0.1242], ["N", 0.3333, 1.0, 0.1242], ["N", 0.1667, 0.1667, 0.1242], ["N", 0.3333, 0.5, 0.1242], ["N", 0.5, 0.8333, 0.1242], ["N", 0.5, 0.3333, 0.1242], ["N", 0.6667, 0.6667, 0.1242], ["N", 0.8333, 1.0, 0.1242], ["N", 0.6667, 0.1667, 0.1242], ["N", 0.8333, 0.5, 0.1242], ["N", 0.0, 0.8333, 0.1242], ["N", 1.0, 0.3333, 0.1242], ["Ga", 0.1667, 0.6667, 0.1659], ["Ga", 0.3333, 1.0, 0.1659], ["Ga", 0.1667, 0.1667, 0.1659], ["Ga", 0.3333, 0.5, 0.1659], ["Ga", 0.5, 0.8333, 0.1659], ["Ga", 0.5, 0.3333, 0.1659], ["Ga", 0.6667, 0.6667, 0.1659], ["Ga", 0.8333, 1.0, 0.1659], ["Ga", 0.6667, 0.1667, 0.1659], ["Ga", 0.8333, 0.5, 0.1659], ["Ga", 0.0, 0.8333, 0.1659], ["Ga", 1.0, 0.3333, 0.1659], ["N", 0.0, 0.5, 0.1795], ["N", 0.1667, 0.8333, 0.1795], ["N", 0.0, 0.0, 0.1795], ["N", 0.1667, 0.3333, 0.1795], ["N", 0.3333, 0.6667, 0.1795], ["N", 0.3333, 0.1667, 0.1795], ["N", 0.5, 0.5, 0.1795], ["N", 0.6667, 0.8333, 0.1795], ["N", 0.5, 0.0, 0.1795], ["N", 0.6667, 0.3333, 0.1795], ["N", 0.8333, 0.6667, 0.1795], ["N", 0.8333, 0.1667, 0.1795], ["Ga", 0.0, 0.5, 0.2212], ["Ga", 0.1667, 0.8333, 0.2212], ["Ga", 0.0, 0.0, 0.2212], ["Ga", 0.1667, 0.3333, 0.2212], ["Ga", 0.3333, 0.6667, 0.2212], ["Ga", 0.3333, 0.1667, 0.2212], ["Ga", 0.5, 0.5, 0.2212], ["Ga", 0.6667, 0.8333, 0.2212], ["Ga", 0.5, 0.0, 0.2212], ["Ga", 0.6667, 0.3333, 0.2212], ["Ga", 0.8333, 0.6667, 0.2212], ["Ga", 0.8333, 0.1667, 0.2212], ["N", 0.1667, 0.6667, 0.2348], ["N", 0.3333, 1.0, 0.2348], ["N", 0.1667, 0.1667, 0.2348], ["N", 0.3333, 0.5, 0.2348], ["N", 0.5, 0.8333, 0.2348], ["N", 0.5, 0.3333, 0.2348], ["N", 0.6667, 0.6667, 0.2348], ["N", 0.8333, 1.0, 0.2348], ["N", 0.6667, 0.1667, 0.2348], ["N", 0.8333, 0.5, 0.2348], ["N", 0.0, 0.8333, 0.2348], ["N", 1.0, 0.3333, 0.2348], ["H", 0.3333, 1.0, 0.2565], ["H", 0.1667, 0.1667, 0.2565], ["H", 0.3333, 0.5, 0.2565], ["H", 0.5, 0.8333, 0.2565], ["H", 0.6667, 0.6667, 0.2565], ["H", 0.6667, 0.1667, 0.2565], ["H", 0.8333, 0.5, 0.2565], ["H", 0.0, 0.8333, 0.2565], ["H", 1.0, 0.3333, 0.2565], ["Sn", 0.7943, 0.3333, 0.6777], ["O", 0.7566, 0.7535, 0.7948], ["O", 0.4814, 0.8576, 0.6832], ["Sn", 0.493, 0.6823, 0.9351], ["O", 0.128, 0.141, 0.6877], ["O", 0.0287, 0.029, 0.6367], ["O", 0.6519, 0.9628, 0.8491], ["O", 0.6875, 0.3605, 0.6416], ["O", 0.981, 0.3195, 0.7567], ["Sn", 0.0, 0.6846, 0.6596], ["O", 0.3594, 0.0566, 0.9004], ["O", 0.6296, 0.5243, 0.7409], ["Sn", 0.2088, 0.3945, 0.7684], ["Sn", 0.0074, 0.1671, 0.8976], ["Sn", 0.7621, 0.1305, 0.768], ["Sn", 0.6627, 0.8216, 0.8755], ["O", 0.6203, 0.1538, 0.8202], ["O", 0.6426, 0.1342, 0.6791], ["O", 0.1714, 0.8408, 0.637], ["Al", 0.6185, 0.3011, 0.8026], ["Sn", 0.6525, 0.9741, 0.6574], ["O", 0.6566, 0.3104, 0.9604], ["Sn", 0.492, 0.007, 0.7109], ["O", 0.8462, 0.3285, 0.8592], ["O", 0.4808, 0.3294, 0.912], ["O", 0.663, 0.7133, 0.9112], ["O", 0.5318, 0.6961, 0.7486], ["O", 0.9732, 0.7343, 0.8162], ["O", 0.3043, 0.5547, 0.6958], ["O", 0.8349, 0.678, 0.9609], ["O", 0.3512, 0.9037, 0.8507], ["O", 0.733, 0.3412, 0.7209], ["O", 0.4834, 0.963, 0.6344], ["Sn", 0.7611, 0.655, 0.8313], ["O", 0.9795, 0.9963, 0.9598], ["O", 0.3359, 0.1603, 0.6372], ["O", 0.6787, 0.0672, 0.7306], ["O", 0.4101, 0.5001, 0.7945], ["O", 0.6714, 0.8357, 0.6353], ["Sn", 0.657, 0.5219, 0.6606], ["O", 0.076, 0.9906, 0.8051], ["O", 0.8523, 0.484, 0.9161], ["O", 0.8897, 0.6138, 0.7643], ["O", 0.485, 0.0063, 0.9588], ["O", 0.1796, 0.347, 0.9605], ["O", 0.479, 0.795, 0.8993], ["O", 0.805, 0.5745, 0.8662], ["Sn", 0.9564, 0.8126, 0.7746], ["O", 0.3209, 0.9738, 0.8015], ["Sn", 0.8037, 0.1618, 0.8381], ["Sn", 0.3528, 0.541, 0.8326], ["Sn", 0.2262, 0.6583, 0.7204], ["O", 0.9542, 0.792, 0.9134], ["O", 0.5083, 0.5102, 0.6369], ["O", 0.0112, 0.846, 0.6827], ["O", 0.0121, 0.5253, 0.6374], ["O", 0.6657, 0.6807, 0.6899], ["Sn", 0.1959, 0.0346, 0.6646], ["O", 0.0259, 0.5513, 0.7191], ["O", 0.3158, 0.6773, 0.6367], ["O", 0.4009, 0.7339, 0.8066], ["Sn", 0.2845, 0.0842, 0.7703], ["Sn", 0.8195, 0.3103, 0.9388], ["O", 0.3322, 0.5044, 0.9157], ["O", 0.1817, 0.6925, 0.6785], ["Sn", 0.3633, 0.2162, 0.8766], ["O", 0.3274, 0.6565, 0.96], ["O", 0.5716, 0.6544, 0.8469], ["Sn", 0.9934, 0.666, 0.9385], ["Sn", 0.284, 0.7597, 0.8816], ["Al", 0.4357, 0.7655, 0.7677], ["Sn", 0.85, 0.8527, 0.7019], ["O", 0.1565, 0.3848, 0.8112], ["O", 0.1535, 0.652, 0.9143], ["O", 0.1439, 0.808, 0.9614], ["O", 0.4884, 0.5143, 0.9601], ["O", 0.8372, 0.173, 0.9613], ["O", 0.4119, 0.12, 0.7303], ["O", 0.483, 0.255, 0.7765], ["Sn", 0.1716, 0.5101, 0.6597], ["O", 0.3084, 0.3431, 0.8492], ["O", 0.5508, 0.302, 0.8563], ["O", 0.325, 0.9684, 0.6817], ["O", 0.2053, 0.0804, 0.851], ["O", 0.8249, 0.002, 0.6834], ["O", 0.6564, 0.8203, 0.9605], ["Sn", 0.5946, 0.5892, 0.7767], ["O", 0.8327, 0.5351, 0.6817], ["O", 0.865, 0.1216, 0.8017], ["O", 0.2088, 0.2158, 0.7811], ["O", 0.2573, 0.5942, 0.8607], ["Sn", 0.3395, 0.3425, 0.9375], ["O", 0.8599, 0.8631, 0.7428], ["Sn", 0.4846, 0.9397, 0.8188], ["O", 0.104, 0.7817, 0.8684], ["Sn", 0.1646, 0.4961, 0.9358], ["O", 0.9987, 0.3286, 0.9148], ["O", 0.8288, 0.1496, 0.6374], ["O", 0.8356, 0.9842, 0.9049], ["Sn", 0.8311, 0.8453, 0.9378], ["O", 0.8449, 0.8212, 0.86], ["O", 0.3746, 0.8366, 0.7378], ["Sn", 0.4802, 0.5555, 0.7137], ["Sn", 0.8989, 0.4525, 0.7507], ["O", 0.3489, 0.19, 0.9603], ["O", 0.2566, 0.5948, 0.7591], ["O", 0.8349, 0.6694, 0.6362], ["Sn", 0.1619, 0.8976, 0.8316], ["O", 0.5152, 0.4031, 0.6934], ["O", 0.1991, 0.2093, 0.9059], ["O", 0.5726, 0.9487, 0.7805], ["O", 0.1375, 0.9129, 0.7529], ["Al", 0.9351, 0.7449, 0.8782], ["Sn", 0.4821, 0.1484, 0.934], ["Sn", 0.1403, 0.1936, 0.8239], ["O", 0.3465, 0.3948, 0.7386], ["Al", 0.3377, 0.8413, 0.6573], ["O", 0.6577, 0.4803, 0.807], ["Sn", 0.7202, 0.3751, 0.8807], ["Sn", 0.544, 0.3236, 0.7318], ["O", 0.1511, 0.3421, 0.638], ["Sn", 0.9972, 0.1648, 0.662], ["O", 0.9838, 0.3388, 0.6793], ["O", 0.7512, 0.3094, 0.7781], ["O", 0.0013, 0.4935, 0.9607], ["O", 0.983, 0.1621, 0.8548], ["O", 0.6657, 0.2127, 0.9091]]}, "structure_after_r2scan": {"lattice_angstrom": [[9.567, 5.524, 0.0], [-9.567, 5.524, 0.0], [0.0, 0.0, 46.971]], "sites_fractional": [["Ga", 0.0017, 0.5027, 0.597], ["Ga", 0.1696, 0.8357, 0.5963], ["Ga", 0.0035, 0.0025, 0.5976], ["Ga", 0.1696, 0.334, 0.5973], ["Ga", 0.3376, 0.67, 0.5971], ["Ga", 0.3351, 0.1671, 0.599], ["Ga", 0.5035, 0.5008, 0.5985], ["Ga", 0.6681, 0.8321, 0.5968], ["Ga", 0.4982, 0.9965, 0.5962], ["Ga", 0.6689, 0.3332, 0.6007], ["Ga", 0.8336, 0.6683, 0.5966], ["Ga", 0.835, 0.1644, 0.5973], ["N", 0.1683, 0.6681, 0.5834], ["N", 0.3343, 0.0008, 0.5833], ["N", 0.1702, 0.1698, 0.5837], ["N", 0.3357, 0.501, 0.5847], ["N", 0.5017, 0.8321, 0.5824], ["N", 0.504, 0.3328, 0.5851], ["N", 0.6681, 0.6661, 0.5832], ["N", 0.8371, 0.0008, 0.5833], ["N", 0.6682, 0.1675, 0.5853], ["N", 0.8335, 0.4989, 0.5844], ["N", 0.0021, 0.8349, 0.584], ["N", 0.0009, 0.3344, 0.5846], ["Ga", 0.1671, 0.667, 0.542], ["Ga", 0.3335, 0.0006, 0.542], ["Ga", 0.1676, 0.1672, 0.5424], ["Ga", 0.3341, 0.5002, 0.5426], ["Ga", 0.5002, 0.8329, 0.5416], ["Ga", 0.5008, 0.3331, 0.5432], ["Ga", 0.6665, 0.6665, 0.5421], ["Ga", 0.8339, 1.0, 0.5421], ["Ga", 0.6669, 0.1676, 0.5428], ["Ga", 0.8326, 0.4992, 0.5425], ["Ga", 0.0002, 0.8338, 0.5422], ["Ga", 0.0002, 0.3334, 0.5424], ["N", 0.0, 0.5, 0.5284], ["N", 0.1667, 0.8333, 0.5284], ["N", 0.0, 0.0, 0.5284], ["N", 0.1667, 0.3333, 0.5284], ["N", 0.3333, 0.6667, 0.5284], ["N", 0.3333, 0.1667, 0.5284], ["N", 0.5, 0.5, 0.5284], ["N", 0.6667, 0.8333, 0.5284], ["N", 0.5, 0.0, 0.5284], ["N", 0.6667, 0.3333, 0.5284], ["N", 0.8333, 0.6667, 0.5284], ["N", 0.8333, 0.1667, 0.5284], ["Ga", 0.0, 0.5, 0.4868], ["Ga", 0.1667, 0.8333, 0.4868], ["Ga", 0.0, 0.0, 0.4868], ["Ga", 0.1667, 0.3333, 0.4868], ["Ga", 0.3333, 0.6667, 0.4868], ["Ga", 0.3333, 0.1667, 0.4868], ["Ga", 0.5, 0.5, 0.4868], ["Ga", 0.6667, 0.8333, 0.4868], ["Ga", 0.5, 0.0, 0.4868], ["Ga", 0.6667, 0.3333, 0.4868], ["Ga", 0.8333, 0.6667, 0.4868], ["Ga", 0.8333, 0.1667, 0.4868], ["N", 0.1667, 0.6667, 0.4731], ["N", 0.3333, 1.0, 0.4731], ["N", 0.1667, 0.1667, 0.4731], ["N", 0.3333, 0.5, 0.4731], ["N", 0.5, 0.8333, 0.4731], ["N", 0.5, 0.3333, 0.4731], ["N", 0.6667, 0.6667, 0.4731], ["N", 0.8333, 1.0, 0.4731], ["N", 0.6667, 0.1667, 0.4731], ["N", 0.8333, 0.5, 0.4731], ["N", 0.0, 0.8333, 0.4731], ["N", 1.0, 0.3333, 0.4731], ["Ga", 0.1667, 0.6667, 0.4315], ["Ga", 0.3333, 1.0, 0.4315], ["Ga", 0.1667, 0.1667, 0.4315], ["Ga", 0.3333, 0.5, 0.4315], ["Ga", 0.5, 0.8333, 0.4315], ["Ga", 0.5, 0.3333, 0.4315], ["Ga", 0.6667, 0.6667, 0.4315], ["Ga", 0.8333, 1.0, 0.4315], ["Ga", 0.6667, 0.1667, 0.4315], ["Ga", 0.8333, 0.5, 0.4315], ["Ga", 0.0, 0.8333, 0.4315], ["Ga", 1.0, 0.3333, 0.4315], ["N", 0.0, 0.5, 0.4178], ["N", 0.1667, 0.8333, 0.4178], ["N", 0.0, 0.0, 0.4178], ["N", 0.1667, 0.3333, 0.4178], ["N", 0.3333, 0.6667, 0.4178], ["N", 0.3333, 0.1667, 0.4178], ["N", 0.5, 0.5, 0.4178], ["N", 0.6667, 0.8333, 0.4178], ["N", 0.5, 0.0, 0.4178], ["N", 0.6667, 0.3333, 0.4178], ["N", 0.8333, 0.6667, 0.4178], ["N", 0.8333, 0.1667, 0.4178], ["Ga", 0.0, 0.5, 0.3762], ["Ga", 0.1667, 0.8333, 0.3762], ["Ga", 0.0, 0.0, 0.3762], ["Ga", 0.1667, 0.3333, 0.3762], ["Ga", 0.3333, 0.6667, 0.3762], ["Ga", 0.3333, 0.1667, 0.3762], ["Ga", 0.5, 0.5, 0.3762], ["Ga", 0.6667, 0.8333, 0.3762], ["Ga", 0.5, 0.0, 0.3762], ["Ga", 0.6667, 0.3333, 0.3762], ["Ga", 0.8333, 0.6667, 0.3762], ["Ga", 0.8333, 0.1667, 0.3762], ["N", 0.1667, 0.6667, 0.3625], ["N", 0.3333, 1.0, 0.3625], ["N", 0.1667, 0.1667, 0.3625], ["N", 0.3333, 0.5, 0.3625], ["N", 0.5, 0.8333, 0.3625], ["N", 0.5, 0.3333, 0.3625], ["N", 0.6667, 0.6667, 0.3625], ["N", 0.8333, 1.0, 0.3625], ["N", 0.6667, 0.1667, 0.3625], ["N", 0.8333, 0.5, 0.3625], ["N", 0.0, 0.8333, 0.3625], ["N", 1.0, 0.3333, 0.3625], ["H", 0.3333, 1.0, 0.3408], ["H", 0.1667, 0.1667, 0.3408], ["H", 0.3333, 0.5, 0.3408], ["H", 0.5, 0.8333, 0.3408], ["H", 0.6667, 0.6667, 0.3408], ["H", 0.6667, 0.1667, 0.3408], ["H", 0.8333, 0.5, 0.3408], ["H", 0.0, 0.8333, 0.3408], ["H", 1.0, 0.3333, 0.3408], ["Ga", 0.0006, 0.4986, 0.0022], ["Ga", 0.1627, 0.8316, 0.9992], ["Ga", 0.9963, 0.9979, 0.9983], ["Ga", 0.1658, 0.3325, 0.0005], ["Ga", 0.3318, 0.6668, 0.0], ["Ga", 0.3319, 0.1655, 0.9998], ["Ga", 0.4996, 0.5022, 0.9997], ["Ga", 0.6643, 0.8342, 0.0003], ["Ga", 0.4976, 0.002, 0.9974], ["Ga", 0.6625, 0.3292, 0.9996], ["Ga", 0.8323, 0.6679, 0.0004], ["Ga", 0.8299, 0.1643, 0.9999], ["N", 0.1663, 0.6657, 0.0139], ["N", 0.3301, 0.9988, 0.0129], ["N", 0.1643, 0.1648, 0.0127], ["N", 0.3325, 0.5003, 0.0139], ["N", 0.4976, 0.8348, 0.0125], ["N", 0.499, 0.3348, 0.0132], ["N", 0.6652, 0.667, 0.0136], ["N", 0.8309, 0.9988, 0.0135], ["N", 0.6635, 0.1645, 0.0139], ["N", 0.8316, 0.4985, 0.0128], ["N", 0.9981, 0.8339, 0.0139], ["N", 0.9996, 0.3318, 0.0139], ["Ga", 0.1672, 0.6672, 0.0554], ["Ga", 0.3332, 0.9997, 0.0545], ["Ga", 0.1661, 0.1658, 0.0547], ["Ga", 0.3334, 0.5002, 0.0552], ["Ga", 0.4998, 0.8343, 0.0546], ["Ga", 0.5, 0.3337, 0.0549], ["Ga", 0.6665, 0.6667, 0.0552], ["Ga", 0.8334, 0.9999, 0.0549], ["Ga", 0.6658, 0.1658, 0.0549], ["Ga", 0.8325, 0.4997, 0.055], ["Ga", 0.0002, 0.834, 0.055], ["Ga", 0.9999, 0.3326, 0.0554], ["N", 0.0, 0.5, 0.0689], ["N", 0.1667, 0.8333, 0.0689], ["N", 0.0, 0.0, 0.0689], ["N", 0.1667, 0.3333, 0.0689], ["N", 0.3333, 0.6667, 0.0689], ["N", 0.3333, 0.1667, 0.0689], ["N", 0.5, 0.5, 0.0689], ["N", 0.6667, 0.8333, 0.0689], ["N", 0.5, 0.0, 0.0689], ["N", 0.6667, 0.3333, 0.0689], ["N", 0.8333, 0.6667, 0.0689], ["N", 0.8333, 0.1667, 0.0689], ["Ga", 0.0, 0.5, 0.1106], ["Ga", 0.1667, 0.8333, 0.1106], ["Ga", 0.0, 0.0, 0.1106], ["Ga", 0.1667, 0.3333, 0.1106], ["Ga", 0.3333, 0.6667, 0.1106], ["Ga", 0.3333, 0.1667, 0.1106], ["Ga", 0.5, 0.5, 0.1106], ["Ga", 0.6667, 0.8333, 0.1106], ["Ga", 0.5, 0.0, 0.1106], ["Ga", 0.6667, 0.3333, 0.1106], ["Ga", 0.8333, 0.6667, 0.1106], ["Ga", 0.8333, 0.1667, 0.1106], ["N", 0.1667, 0.6667, 0.1242], ["N", 0.3333, 1.0, 0.1242], ["N", 0.1667, 0.1667, 0.1242], ["N", 0.3333, 0.5, 0.1242], ["N", 0.5, 0.8333, 0.1242], ["N", 0.5, 0.3333, 0.1242], ["N", 0.6667, 0.6667, 0.1242], ["N", 0.8333, 1.0, 0.1242], ["N", 0.6667, 0.1667, 0.1242], ["N", 0.8333, 0.5, 0.1242], ["N", 0.0, 0.8333, 0.1242], ["N", 1.0, 0.3333, 0.1242], ["Ga", 0.1667, 0.6667, 0.1659], ["Ga", 0.3333, 1.0, 0.1659], ["Ga", 0.1667, 0.1667, 0.1659], ["Ga", 0.3333, 0.5, 0.1659], ["Ga", 0.5, 0.8333, 0.1659], ["Ga", 0.5, 0.3333, 0.1659], ["Ga", 0.6667, 0.6667, 0.1659], ["Ga", 0.8333, 1.0, 0.1659], ["Ga", 0.6667, 0.1667, 0.1659], ["Ga", 0.8333, 0.5, 0.1659], ["Ga", 0.0, 0.8333, 0.1659], ["Ga", 1.0, 0.3333, 0.1659], ["N", 0.0, 0.5, 0.1795], ["N", 0.1667, 0.8333, 0.1795], ["N", 0.0, 0.0, 0.1795], ["N", 0.1667, 0.3333, 0.1795], ["N", 0.3333, 0.6667, 0.1795], ["N", 0.3333, 0.1667, 0.1795], ["N", 0.5, 0.5, 0.1795], ["N", 0.6667, 0.8333, 0.1795], ["N", 0.5, 0.0, 0.1795], ["N", 0.6667, 0.3333, 0.1795], ["N", 0.8333, 0.6667, 0.1795], ["N", 0.8333, 0.1667, 0.1795], ["Ga", 0.0, 0.5, 0.2212], ["Ga", 0.1667, 0.8333, 0.2212], ["Ga", 0.0, 0.0, 0.2212], ["Ga", 0.1667, 0.3333, 0.2212], ["Ga", 0.3333, 0.6667, 0.2212], ["Ga", 0.3333, 0.1667, 0.2212], ["Ga", 0.5, 0.5, 0.2212], ["Ga", 0.6667, 0.8333, 0.2212], ["Ga", 0.5, 0.0, 0.2212], ["Ga", 0.6667, 0.3333, 0.2212], ["Ga", 0.8333, 0.6667, 0.2212], ["Ga", 0.8333, 0.1667, 0.2212], ["N", 0.1667, 0.6667, 0.2348], ["N", 0.3333, 1.0, 0.2348], ["N", 0.1667, 0.1667, 0.2348], ["N", 0.3333, 0.5, 0.2348], ["N", 0.5, 0.8333, 0.2348], ["N", 0.5, 0.3333, 0.2348], ["N", 0.6667, 0.6667, 0.2348], ["N", 0.8333, 1.0, 0.2348], ["N", 0.6667, 0.1667, 0.2348], ["N", 0.8333, 0.5, 0.2348], ["N", 0.0, 0.8333, 0.2348], ["N", 1.0, 0.3333, 0.2348], ["H", 0.3333, 1.0, 0.2565], ["H", 0.1667, 0.1667, 0.2565], ["H", 0.3333, 0.5, 0.2565], ["H", 0.5, 0.8333, 0.2565], ["H", 0.6667, 0.6667, 0.2565], ["H", 0.6667, 0.1667, 0.2565], ["H", 0.8333, 0.5, 0.2565], ["H", 0.0, 0.8333, 0.2565], ["H", 1.0, 0.3333, 0.2565], ["Sn", 0.8001, 0.3285, 0.6771], ["O", 0.76, 0.7474, 0.7945], ["O", 0.4858, 0.8522, 0.683], ["Sn", 0.4941, 0.6782, 0.9352], ["O", 0.1316, 0.1353, 0.6875], ["O", 0.0296, 0.0237, 0.6366], ["O", 0.6549, 0.9556, 0.8487], ["O", 0.6916, 0.3553, 0.6414], ["O", 0.9894, 0.3125, 0.7564], ["Sn", 0.0034, 0.6794, 0.6597], ["O", 0.3662, 0.0561, 0.9001], ["O", 0.6322, 0.5171, 0.7409], ["Sn", 0.2119, 0.3841, 0.7682], ["Sn", 0.0086, 0.1631, 0.898], ["Sn", 0.7656, 0.1227, 0.7678], ["Sn", 0.6641, 0.8142, 0.8753], ["O", 0.6234, 0.1474, 0.8198], ["O", 0.6462, 0.1302, 0.6793], ["O", 0.1735, 0.8371, 0.6372], ["Al", 0.627, 0.2969, 0.8024], ["Sn", 0.6563, 0.9712, 0.6572], ["O", 0.6584, 0.3094, 0.9604], ["Sn", 0.4956, 0.9998, 0.7106], ["O", 0.8472, 0.3222, 0.8584], ["O", 0.4828, 0.3288, 0.9119], ["O", 0.6639, 0.7078, 0.911], ["O", 0.5358, 0.6884, 0.7485], ["O", 0.9791, 0.7272, 0.8153], ["O", 0.3106, 0.5496, 0.6953], ["O", 0.8365, 0.675, 0.9608], ["O", 0.3521, 0.8946, 0.8501], ["O", 0.7438, 0.337, 0.721], ["O", 0.486, 0.9592, 0.6344], ["Sn", 0.7667, 0.6504, 0.831], ["O", 0.9803, 0.993, 0.9596], ["O", 0.3371, 0.1565, 0.6372], ["O", 0.6825, 0.0611, 0.7304], ["O", 0.4135, 0.4923, 0.7942], ["O", 0.6727, 0.8324, 0.635], ["Sn", 0.6617, 0.5162, 0.6603], ["O", 0.0625, 0.981, 0.8072], ["O", 0.8545, 0.4817, 0.9158], ["O", 0.8979, 0.611, 0.7631], ["O", 0.4875, 0.0048, 0.9588], ["O", 0.1808, 0.3443, 0.9605], ["O", 0.4794, 0.788, 0.8986], ["O", 0.8103, 0.5693, 0.8656], ["Sn", 0.9611, 0.8092, 0.7747], ["O", 0.324, 0.9721, 0.8015], ["Sn", 0.8061, 0.1545, 0.8381], ["Sn", 0.3562, 0.5334, 0.8324], ["Sn", 0.232, 0.6506, 0.7201], ["O", 0.9563, 0.7889, 0.9133], ["O", 0.5122, 0.505, 0.6371], ["O", 0.0134, 0.8397, 0.683], ["O", 0.0154, 0.521, 0.6374], ["O", 0.6688, 0.6743, 0.6899], ["Sn", 0.198, 0.0278, 0.6641], ["O", 0.032, 0.5437, 0.719], ["O", 0.3188, 0.6737, 0.6365], ["O", 0.4053, 0.7274, 0.8062], ["Sn", 0.2976, 0.0825, 0.7692], ["Sn", 0.8213, 0.3089, 0.9392], ["O", 0.333, 0.501, 0.9156], ["O", 0.1855, 0.6869, 0.6786], ["Sn", 0.3681, 0.2143, 0.8766], ["O", 0.3287, 0.6544, 0.9599], ["O", 0.5747, 0.6482, 0.8464], ["Sn", 0.9954, 0.6635, 0.9387], ["Sn", 0.2843, 0.7515, 0.8811], ["Al", 0.4392, 0.7574, 0.7675], ["Sn", 0.8524, 0.8471, 0.7019], ["O", 0.1587, 0.3748, 0.8105], ["O", 0.1543, 0.6469, 0.9139], ["O", 0.1465, 0.8052, 0.9613], ["O", 0.4897, 0.5116, 0.9599], ["O", 0.8374, 0.1712, 0.9615], ["O", 0.4182, 0.1156, 0.7298], ["O", 0.4953, 0.2525, 0.7755], ["Sn", 0.1758, 0.5057, 0.6593], ["O", 0.3114, 0.3379, 0.849], ["O", 0.5555, 0.2992, 0.8564], ["O", 0.328, 0.9627, 0.6818], ["O", 0.2145, 0.0775, 0.8504], ["O", 0.8282, 0.9964, 0.6832], ["O", 0.6575, 0.8178, 0.9602], ["Sn", 0.5984, 0.582, 0.7768], ["O", 0.8371, 0.5292, 0.6818], ["O", 0.8681, 0.1161, 0.8016], ["O", 0.2173, 0.2063, 0.7814], ["O", 0.2586, 0.5886, 0.8594], ["Sn", 0.3408, 0.3396, 0.9376], ["O", 0.8657, 0.8596, 0.7428], ["Sn", 0.4871, 0.933, 0.8185], ["O", 0.1057, 0.7776, 0.8681], ["Sn", 0.1659, 0.4929, 0.936], ["O", 0.0001, 0.3251, 0.9147], ["O", 0.8321, 0.1471, 0.6375], ["O", 0.8375, 0.9788, 0.9045], ["Sn", 0.832, 0.841, 0.9379], ["O", 0.8469, 0.8147, 0.8598], ["O", 0.3788, 0.8295, 0.7376], ["Sn", 0.4837, 0.5464, 0.7136], ["Sn", 0.9087, 0.448, 0.751], ["O", 0.3495, 0.1873, 0.9601], ["O", 0.261, 0.5862, 0.7587], ["O", 0.8387, 0.6648, 0.6363], ["Sn", 0.1634, 0.8936, 0.8314], ["O", 0.5224, 0.3954, 0.6933], ["O", 0.201, 0.2067, 0.9056], ["O", 0.5746, 0.9429, 0.7801], ["O", 0.1434, 0.9108, 0.7538], ["Al", 0.9372, 0.7393, 0.8783], ["Sn", 0.4849, 0.1469, 0.9342], ["Sn", 0.1422, 0.1853, 0.8241], ["O", 0.3464, 0.3857, 0.7379], ["Al", 0.341, 0.8365, 0.6571], ["O", 0.664, 0.475, 0.8067], ["Sn", 0.7247, 0.371, 0.8807], ["Sn", 0.5571, 0.3188, 0.7313], ["O", 0.1544, 0.3378, 0.6378], ["Sn", 0.0011, 0.1601, 0.6618], ["O", 0.9888, 0.3338, 0.6792], ["O", 0.7608, 0.3049, 0.7783], ["O", 0.0028, 0.4912, 0.9606], ["O", 0.9862, 0.1578, 0.855], ["O", 0.6694, 0.2095, 0.9091]]}, "definitions": "The barrier for holes is the channel's valence edge less the insulator's, and that for electrons is the insulator's conduction edge less the channel's. By our own rule, the glass's valence edge passes over one filled level for every 20 anions, which in oxides usually puts it 0.2 to 0.7 eV under the highest, and with nitrogen can put it further. Its conduction edge passes over up to as many empty levels that are spread over fewer than ten atoms.", "run_times": ["r²SCAN and HSE06 on the channel's crystal (4 atoms): 11 s on 16 vCPUs (Intel Xeon).", "melt, quench and vibrations of the glass with PET-MAD, 6 runs (112 atoms): 1,582 to 2,910 s each on 4 vCPUs (AMD EPYC, Intel Xeon).", "r²SCAN relaxation of the glass in the DFT code, 6 runs (112 atoms): 161 to 542 s each on 16 vCPUs (AMD EPYC).", "levels of the glass in the DFT code, once with HSE06 and twice with dielectric-dependent PBE0, 6 runs (112 atoms): 300 to 754 s each on 16 vCPUs (AMD EPYC, Intel Xeon).", "melt and quench of the insulator on the channel with PET-MAD, 10 runs (295 atoms): 721 to 1,666 s each on 16 vCPUs (AMD EPYC, Intel Xeon).", "r²SCAN relaxation of the stack in the DFT code, 10 runs (385 atoms): 382 to 827 s each on 16 vCPUs (AMD EPYC, Intel Xeon)."]}